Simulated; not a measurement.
{"formula": "K3LaCe2S6", "space_group": "C2/m", "property": "magnetic ground state among collinear orders", "method": {"name": "r²SCAN+rVV10", "program": "dft", "known_error": "On compounds of Ce, Yb and the actinides in our tests, it told rightly whether a magnet has a net moment or is an antiferromagnet in 29 of 41, and gave moments to 30 of 43 that have no magnetic order. Its competing phases and elements may have used any of our builds. Put on one zero, their energies agreed within 0.13 meV per atom in nine of ten, but about one magnetic run in fifty ended in another state."}, "notes": ["The moments are spins alone, and a site's is that within a sphere whose radius is about 0.4 of its atom's shortest bond.", "r²SCAN leaves the 4f electron of trivalent Ce at the Fermi level, which can make an insulator a metal. A partly filled 4f shell has several states in r²SCAN, and a calculation can end in one that is up to 0.1 eV per atom above the lowest.", "The moment on Ce is the spin alone, without the orbital moment, which opposes the spin and is usually larger."], "caution": "Some of these results are doubtful; see the notes after them.", "values": {"magnetic_order": "ferromagnetic", "kind_of_order_is_decided_in_this_method": false, "net_moment_μB_per_formula_unit": 2.0, "magnetisation_T": 0.069, "site_moments_μB": {"Ce": 0.99}}, "structure": {"cell": {"a": 7.338, "b": 12.71, "c": 7.654, "beta": 108.64}, "sites": [["K", "2a", 0, 0, 0], ["K", "4g", 0, 0.3334, 0], ["La", "2d", 0, 0.5, 0.5], ["Ce", "4h", 0, 0.1667, 0.5], ["S", "4i", 0.2341, 0, 0.711], ["S", "8j", 0.2384, 0.3319, 0.7108]], "relaxed_in": "r²SCAN+rVV10", "starting_structure": "a calculated one from the Alexandria database"}, "ground_state": {"method": "r²SCAN+rVV10", "program": "dft", "energy_above_hull_meV_per_atom": 0}, "notes_on_the_results": {"notes": ["The lowest orders that were compared lie within 1 meV per magnetic atom of each other, so in this method the crystal would order only below about 10 K, if at all, unless other pairs of spins couple more strongly.", "The magnetic order is undecided, since the lowest states are too close to rank with confidence. One of them has opposed spins and no net moment, and the values are for another.", "This is the lowest state found from 13 collinear starts. The gap depends on the order: in r²SCAN+rVV10 and on the same k-points, another state, with opposed spins and no net moment, has a gap that is 0.11 eV wider.", "Beside the open 4f shell of trivalent Ce, the gap in r²SCAN+rVV10 usually opens at the 4f levels, and one of this size was typically a third of HSE06's in our tests."]}}